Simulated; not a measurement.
{"formula": "PrAuSn", "space_group": "P6_3mc", "property": "Seebeck coefficient against doping and temperature", "of": {"carriers": "holes"}, "method": {"name": "Boltzmann equation at a constant relaxation time, on r²SCAN's bands with spin–orbit coupling", "program": "VASP 6.6.1 and BoltzTraP2 26.3.1", "known_error": "In our tests on six undoped semimetals at 300 K, it had the wrong sign in four, and missed the measured coefficients by 9 to 177 μV/K. In later tests with our DFT code on ScAs and WSi₂, whose bands overlap by over 1 eV, it had the right signs, and missed their small coefficients by up to 7 μV/K. Our only test on a doped crystal whose bands overlap by over 0.1 eV in r²SCAN was Cu₃SbSe₄, which is really a semiconductor, and there it missed measured coefficients by up to 340 μV/K."}, "notes": ["The bands are VASP's, with its own PAW files, since our DFT code can't give spin–orbit coupling with the PAW files that we made to hold 4f in the core. So their gap without the coupling can differ from the ground state's.", "BoltzTraP2 interpolated the bands from 670 k-points that symmetry leaves distinct, and misses further points near the edges by about 7 meV.", "Each mass is that of one parabolic band with as many holes and the same conductivity or Seebeck coefficient. Those are of the holes alone, and count the undoped crystal's own among them.", "The values without an axis are for grains of all orientations side by side.", "While one sign of carrier conducts, the coefficient depends on how the relaxation time changes with energy, and not on its length. The second set of values has scattering in proportion to the density of states, which in doped crystals missed measurements by more, nearly always falling short, and sometimes had the wrong sign. Among undoped semimetals it had the measured sign in CoSi, NbP, NbAs, TaAs and ScAs, but on r²SCAN's bands not in Fe₂VAl.", "Doping only moves the Fermi level in the static crystal's bands, which is crude at 10²¹ per cm³. Phonon drag and polarons are left out, and whether the crystal can be so doped or so heated isn't calculated.", "The remaining notes are on the crystal's structure and ground state.", "A real form can lie above another if it is made at high pressure or temperature. DFT can also misrank two forms, as r²SCAN puts rutile above anatase, and hcp Co above bcc.", "Pr is calculated as trivalent, with its 4f electrons held in the core, so their moment and levels are left out. Its PAW file is pslibrary's, regenerated with an added f projector that was set by agreement with VASP.", "The ground state's values with spin–orbit coupling are our DFT code's without it, plus the changes that VASP finds in r²SCAN, since our DFT code can't add it with our PAW files that hold 4f electrons in the core."], "caution": "Some of these results are doubtful; see the notes after them.", "values": {"net_doping_per_cm3": [1e+18, 1e+19, 1e+20, 1e+21], "seebeck_coefficient_microvolt_per_K": {"300 K": [-19, -18, -9, 13], "600 K": [-19, -19, -10, 27], "900 K": [-20, -19, -12, 39]}, "seebeck_coefficient_with_scattering_by_density_of_states_microvolt_per_K": {"300 K": [108, 106, 79, -52], "600 K": [62, 60, 45, -67], "900 K": [37, 36, 25, -66]}, "seebeck_coefficient_by_axis_microvolt_per_K": {"a": {"300 K": [-9, -8, -2, 4], "600 K": [-7, -6, 0, 15], "900 K": [-7, -7, -3, 27]}, "c": {"300 K": [-73, -72, -54, 40], "600 K": [-85, -84, -65, 66], "900 K": [-81, -80, -62, 82]}}, "conductivity_over_relaxation_time_1e18_per_ohm_m_s": {"300 K": [39, 39, 38, 50], "600 K": [44, 44, 43, 54], "900 K": [48, 48, 47, 57]}, "conductivity_over_relaxation_time_by_axis_1e18_per_ohm_m_s": {"a": {"300 K": [50, 50, 50, 57], "600 K": [55, 55, 55, 63], "900 K": [59, 59, 59, 67]}, "c": {"300 K": [18, 18, 16, 37], "600 K": [21, 21, 19, 38], "900 K": [25, 25, 23, 38]}}, "undoped_seebeck_coefficient_microvolt_per_K": {"300 K": -19, "600 K": -19, "900 K": -20}, "undoped_seebeck_coefficient_with_scattering_by_density_of_states_microvolt_per_K": {"300 K": 108, "600 K": 62, "900 K": 37}, "undoped_seebeck_coefficient_by_axis_microvolt_per_K": {"a": {"300 K": -9, "600 K": -7, "900 K": -7}, "c": {"300 K": -73, "600 K": -86, "900 K": -82}}, "undoped_conductivity_over_relaxation_time_1e18_per_ohm_m_s": {"300 K": 39, "600 K": 44, "900 K": 48}, "undoped_conductivity_over_relaxation_time_by_axis_1e18_per_ohm_m_s": {"a": {"300 K": 50, "600 K": 55, "900 K": 59}, "c": {"300 K": 18, "600 K": 21, "900 K": 25}}, "undoped_carriers_of_each_sign_per_cm3": {"300 K": 2.1e+20, "600 K": 2.5e+20, "900 K": 3.1e+20}, "fermi_level_below_the_valence_band_top_eV": {"300 K": [0.62, 0.62, 0.64, 1.05], "600 K": [0.66, 0.67, 0.69, 1.03], "900 K": [0.71, 0.71, 0.73, 1.01]}, "conductivity_mass_in_electron_masses": {"300 K": [0.17, 0.17, 0.18, 0.56], "600 K": [0.19, 0.19, 0.2, 0.52], "900 K": [0.22, 0.22, 0.23, 0.5]}, "seebeck_mass_in_electron_masses": {"300 K": [0.18, 0.18, 0.18, 0.43], "600 K": [0.18, 0.18, 0.18, 0.46], "900 K": [0.18, 0.18, 0.18, 0.47]}, "highest_power_factor_over_relaxation_time_1e10_W_per_m_K2_s": {"300 K": 0.85, "600 K": 4.0, "900 K": 9.0}, "doping_at_that_power_factor_per_cm3": {"300 K": 1e+21, "600 K": 1e+21, "900 K": 1e+21}, "seebeck_coefficient_at_that_power_factor_microvolt_per_K": {"300 K": 13, "600 K": 27, "900 K": 39}, "overlap_of_these_bands_eV": 0.62}, "structure": {"cell": {"a": 4.756, "c": 7.803}, "sites": [["Pr", "2a", 0, 0, 0], ["Au", "2b", "1/3", "2/3", 0.188], ["Sn", "2b", "1/3", "2/3", 0.7751]], "relaxed_in": "r²SCAN", "starting_structure": "a calculated one from the Materials Project"}, "ground_state": {"method": "r²SCAN", "program": "our DFT code", "energy_above_hull_meV_per_atom": 14, "magnetic_order_without_4f_moments": "none"}, "notes_on_the_results": {"notes": ["The undoped crystal's own electrons and holes change the coefficient by 10 μV/K or more up to 10²⁰ per cm³ at 300 K, up to 10²⁰ at 600 K and up to 10²⁰ at 900 K, and the second set's often at heavier doping and lower temperature too. Those values, of which some even have their sign reversed, hang on the overlap, and on giving electrons and holes the same relaxation time. r²SCAN can close a real gap. In our DFT code and without spin–orbit coupling, HSE06 gives these bands no gap.", "The bands have an overlap of 0.62 eV, against an overlap of 0.63 eV without spin–orbit coupling. A narrow gap or an overlap can change much with the method, and these results with it. The 4f electrons of Pr are held in the core. That leaves out their moments, which would scatter the carriers, and their levels, which may lie in the gap and trap them.", "Within 0.3 eV of their top, the valence bands have maxima at Γ (one valley, in one spin–orbit branch). Where the coupling parts the spins, a valley that is named for a point may lie beside it.", "If the real crystal has a gap, even HSE06 may leave it too narrow or closed, since the structure was relaxed without one, which can move the bonds that set it.", "The undoped values hang on the overlap, and the coefficient above all on the assumption that electrons and holes have the same relaxation time. At 300, 600 and 900 K the two sets disagree even in its sign, so the bands alone don't settle it.", "The highest power factor is sought among the dopings of 10¹⁷ to 10²¹ per cm³ that give the coefficient the carriers' own sign, and leave the Fermi level within 0.5 eV of the overlap. At 300, 600 and 900 K it is still rising at one of those limits. At 300, 600 and 900 K its coefficient is under 100 μV/K in size, so the carriers' own conduction of heat would leave a poor thermoelectric.", "The remaining notes are on the crystal's structure and ground state.", "The crystal lies 14 meV per atom above another structure of this formula, one built by analogy with a form of SmAuSn, in space group F-43m."]}, "run_times": {"this_property": ["VASP, r²SCAN single point, 2 runs (6 atoms): 48 s (48 k-points, light settings) and 2.9 min (405 k-points) on 4 vCPUs (AMD EPYC).", "VASP, r²SCAN single point with band energies (6 atoms, 320 k-points, bands at 327 k-points): 28 min on 4 vCPUs (AMD EPYC).", "VASP, r²SCAN+SOC single point with band energies, 4 runs (6 atoms, 486 k-points): from 20 min (bands at 30 k-points) to 2.1 h (bands at 243 k-points) on 16 vCPUs, summing to 4.5 h.", "BoltzTraP2, band interpolation and Boltzmann transport (6 atoms, 22 bands, 670 irreducible k-points): 52 s on 4 vCPUs (AMD EPYC).", "BoltzTraP2, band interpolation and search for valleys (6 atoms, 22 bands, 670 irreducible k-points): 40 s on 4 vCPUs (AMD EPYC).", "Together these used 75 vCPU-hours."]}}